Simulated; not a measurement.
{"material": "amorphous SiO₂/largely crystalline HfO₂ with an oxide layer of 75% B and 25% Hg", "family": "dipole layers between amorphous silica and largely crystalline hafnia", "design": {"dopant": "Hg", "codopant": "B", "share": 75}, "added_cations_1e14_per_cm2": {"B": 5.44, "Hg": 1.81}, "method": "Learned potentials made this structure. NEP89 quenched the two films, and PET-MAD relaxed them, and then, with every mass set to 25 u, melted the middle of the stack at 5000 K, held it at 3200 K for 4.5 ps, cooled it to 1400 K in 9 ps and then to 100 K, and relaxed it. r²SCAN at 500 eV (PAW, Γ point, dipole correction) then relaxed it for up to 12 steps, towards 0.12 eV/Å. Atoms tagged 0 stayed where the potentials put them, and those tagged 2 moved as one body. The undoped stacks' and crystalline oxides' values were calculated beforehand in the DFT code, with the same PAW files. A threshold shift is the vacuum step of a blank, which is the same stack with a layer of HfO₂, less this stack's.", "check_against_measurements": "This method missed its check: for six elements, differences between mean shifts were 0.32 V off, where 0.25 was allowed and predicting no change gives 0.44. That supports a large change's direction, and not its size. The other quantities are unchecked. No measured shift was compared for B. No measured shift was compared for Hg.", "limits": "There is no silicon channel, gate metal or fixed charge, and the layer was put at the interface by hand. The potentials have no explicit long-range electrostatics. PET-MAD's energies favour large dipoles more than r²SCAN's do, so it probably exaggerates differences between layers. The slab's free faces can set its gap. The melt's height is fixed by an assumed volume for each oxide, which the added thickness mostly repeats.", "note": "This is one small glass. Its step scatters from glass to glass by 0.6 to 1.2 V, depending on the layer, so only the mean of many is a prediction. A state's shares are as the DFT code divides it among the atoms, and another division would give other shares.", "zero_of_the_shifts": "The blank only adds HfO₂ to HfO₂, which should shift nothing, yet its vacuum step lies 0.26 ± 0.05 V from that of the stack with no layer, for an unknown cause. So the zero of these shifts is unsure by about that much, and those from the blank were mostly more negative than the measured ones.", "threshold_shift_of_all_cells_V": {"mean": -0.563, "standard_error": 0.1, "cells": 96, "mean_from_the_stack_with_no_layer": -0.303}, "r2SCAN": {"vacuum_step_hafnia_less_silica_eV": -1.559, "slab_gap_eV": 3.442, "highest_filled_state_shares": {"Si": 0.0, "O": 0.94, "Hf": 0.04, "Hg": 0.01, "B": 0.01}, "lowest_empty_state_shares": {"Si": 0.02, "O": 0.49, "Hf": 0.07, "Hg": 0.41, "B": 0.01}, "threshold_shift_V": -0.746, "largest_force_left_eV_per_angstrom": 0.602, "dopants": {"B": {"effective_coordination_number": 3.12, "oxygen_bond_angstrom": 1.389, "share_of_its_oxygens_on_Si": 0.33, "share_of_its_oxygens_on_Hf": 0.61}, "Hg": {"effective_coordination_number": 3.68, "oxygen_bond_angstrom": 2.217, "share_of_its_oxygens_on_Si": 0.5, "share_of_its_oxygens_on_Hf": 0.88}}, "Si_O_Si_bridges": 42, "oxygens_on_one_Si": 12, "O_O_bonds": 0}, "structure_from_the_learned_potentials": {"cell_angstrom": [10.5, 10.5, 29.0], "elements": "Si O Si Si Si O O Si O O Si O O O O O Si O Si O O O O Si O Si Si O O O O Si O O O Si Si Si O O O Si Si Si Si O Si O O O O O O Si O O Si O O O O O O O O O Si O O Si O O Hf Hf O O O O Hf O Hf O O O O O O O Hf O O O O Hf Hf O O O Hf Hf O O Hf Hf O O O Hf O O O O O O O Hf Hf O Hf O O O O O O O O Hf O Hf O Hf Hf O O Hf O Hf O Hf O Hf Hf O Hg B B O O B O B O Hg O O B O O O B O O", "tags": "0001010000011000011101010110001101000011101101101010110000110100111010112122212111221112112122221221222122112211222122111122111212112112212211111111111111111111111", "positions_angstrom": [[4.517, 4.554, 6.323], [3.075, 4.313, 7.016], [4.161, 9.939, 6.34], [7.721, 8.595, 14.502], [8.043, 7.101, 6.405], [4.359, 0.606, 10.345], [4.951, 3.144, 5.666], [3.866, 0.668, 8.821], [1.1, 3.578, 8.683], [8.564, 9.489, 8.771], [5.426, 1.963, 6.683], [2.938, 8.522, 14.693], [2.371, 3.65, 13.554], [9.339, 2.092, 8.411], [1.422, 2.11, 6.575], [8.844, 5.83, 5.809], [1.598, 0.598, 7.156], [8.081, 10.025, 13.838], [4.947, 10.227, 11.577], [8.991, 10.246, 11.266], [9.036, 8.365, 6.467], [6.098, 6.933, 12.35], [6.899, 2.22, 7.249], [0.761, 7.478, 11.332], [2.257, 0.732, 8.634], [7.676, 6.915, 12.137], [9.009, 9.001, 10.249], [7.51, 6.721, 7.903], [4.508, 1.939, 8.037], [8.569, 0.456, 6.514], [0.349, 9.032, 15.225], [1.439, 8.238, 14.254], [5.689, 4.797, 7.43], [2.022, 6.762, 10.623], [2.621, 10.382, 6.12], [6.006, 6.187, 8.202], [9.541, 4.578, 6.524], [8.461, 1.982, 7.03], [6.498, 0.22, 11.86], [5.661, 6.374, 9.773], [0.02, 8.408, 10.244], [9.264, 9.726, 7.304], [1.957, 2.565, 14.738], [5.059, 7.044, 11.137], [1.624, 3.633, 7.13], [0.932, 6.718, 14.657], [10.151, 2.517, 13.126], [5.227, 0.574, 5.868], [8.375, 7.443, 13.522], [0.638, 4.596, 6.265], [9.67, 3.784, 10.565], [5.017, 7.252, 7.481], [3.94, 5.944, 11.602], [8.03, 0.312, 12.428], [9.304, 4.631, 8.158], [4.519, 5.859, 5.332], [5.155, 7.275, 5.854], [0.322, 10.137, 7.349], [8.02, 7.879, 10.872], [8.796, 1.713, 12.789], [6.736, 7.377, 5.471], [4.737, 8.656, 11.11], [4.384, 8.617, 5.433], [4.37, 9.854, 7.979], [8.357, 8.493, 15.998], [7.963, 5.373, 11.77], [9.478, 4.861, 11.759], [8.979, 3.137, 6.008], [0.945, 2.469, 12.082], [10.008, 3.449, 9.043], [4.073, 0.124, 12.872], [10.318, 6.231, 11.732], [3.696, 2.807, 22.148], [1.737, 6.631, 19.3], [8.939, 1.396, 21.663], [3.698, 1.434, 23.622], [1.948, 3.925, 21.846], [1.436, 9.57, 18.528], [0.197, 2.81, 22.144], [7.281, 2.458, 19.846], [5.474, 1.007, 19.599], [1.927, 2.025, 18.251], [5.444, 1.396, 21.662], [3.694, 6.694, 23.593], [2.255, 3.343, 16.123], [8.851, 7.08, 17.955], [3.959, 10.268, 19.599], [1.951, 9.181, 21.834], [5.449, 6.408, 19.568], [7.165, 5.146, 19.863], [7.196, 4.255, 23.667], [0.194, 7.992, 19.935], [3.693, 4.252, 23.668], [0.199, 8.065, 22.114], [5.444, 5.403, 23.232], [8.944, 3.922, 21.852], [9.455, 9.628, 18.479], [3.702, 9.49, 23.652], [8.949, 0.14, 23.24], [10.079, 7.162, 16.259], [5.444, 3.922, 21.856], [0.198, 4.255, 23.661], [7.199, 8.061, 22.118], [3.599, 3.304, 18.091], [0.195, 6.694, 23.586], [5.442, 6.65, 21.64], [3.723, 2.347, 20.013], [8.889, 6.075, 19.635], [5.453, 9.179, 21.837], [1.948, 6.654, 21.636], [2.198, 4.726, 18.462], [4.297, 6.648, 16.191], [7.193, 1.436, 23.624], [0.2, 9.492, 23.652], [0.198, 1.436, 23.613], [9.024, 1.026, 19.52], [3.7, 8.062, 22.116], [7.193, 6.695, 23.595], [6.663, 3.831, 18.302], [1.118, 7.011, 17.455], [4.807, 4.381, 16.701], [9.767, 1.788, 17.736], [8.94, 6.651, 21.637], [7.203, 9.491, 23.658], [2.694, 1.178, 14.475], [6.138, 6.106, 17.603], [0.185, 10.471, 20.231], [1.948, 5.403, 23.225], [7.22, 10.464, 19.23], [7.193, 2.808, 22.149], [10.489, 2.594, 20.08], [7.574, 8.734, 18.121], [8.946, 5.402, 23.227], [3.639, 7.278, 19.772], [7.154, 7.741, 19.879], [5.451, 0.14, 23.241], [1.952, 1.398, 21.661], [0.432, 3.536, 18.471], [8.948, 9.18, 21.835], [1.952, 0.14, 23.238], [7.521, 3.932, 16.434], [2.183, 0.626, 19.678], [4.694, 8.721, 15.753], [8.958, 4.347, 18.176], [2.495, 5.514, 15.593], [0.22, 9.36, 19.245], [8.676, 4.512, 16.756], [5.396, 2.183, 17.982], [9.783, 4.092, 13.14], [1.832, 3.523, 12.287], [0.216, 5.277, 19.757], [2.681, 5.701, 11.197], [2.064, 4.475, 11.344], [0.033, 0.266, 16.445], [5.743, 8.935, 17.421], [4.649, 0.14, 15.209], [3.851, 0.474, 14.187], [4.818, 4.561, 19.219], [6.152, 8.336, 14.57], [0.339, 2.191, 14.588], [5.102, 5.705, 16.774], [1.173, 8.357, 12.64], [9.575, 5.226, 16.039]]}, "structure_after_r2SCAN": {"cell_angstrom": [10.5, 10.5, 29.0], "elements": "Si O Si Si Si O O Si O O Si O O O O O Si O Si O O O O Si O Si Si O O O O Si O O O Si Si Si O O O Si Si Si Si O Si O O O O O O Si O O Si O O O O O O O O O Si O O Si O O Hf Hf O O O O Hf O Hf O O O O O O O Hf O O O O Hf Hf O O O Hf Hf O O Hf Hf O O O Hf O O O O O O O Hf Hf O Hf O O O O O O O O Hf O Hf O Hf Hf O O Hf O Hf O Hf O Hf Hf O Hg B B O O B O B O Hg O O B O O O B O O", "tags": "0001010000011000011101010110001101000011101101101010110000110100111010112122212111221112112122221221222122112211222122111122111212112112212211111111111111111111111", "positions_angstrom": [[4.517, 4.554, 6.323], [3.075, 4.313, 7.016], [4.161, 9.939, 6.34], [7.876, 8.402, 14.382], [8.043, 7.101, 6.405], [4.353, 0.548, 10.357], [4.951, 3.144, 5.666], [3.866, 0.668, 8.821], [1.1, 3.578, 8.683], [8.564, 9.489, 8.771], [5.426, 1.963, 6.683], [3.136, 8.014, 14.466], [2.264, 3.263, 13.534], [9.339, 2.092, 8.411], [1.422, 2.11, 6.575], [8.844, 5.83, 5.809], [1.598, 0.598, 7.156], [8.215, 9.896, 13.836], [4.901, 10.094, 11.569], [9.03, 9.939, 11.31], [9.036, 8.365, 6.467], [6.073, 6.862, 12.273], [6.899, 2.22, 7.249], [0.789, 7.198, 11.122], [2.257, 0.732, 8.634], [7.638, 6.775, 11.993], [9.02, 8.807, 10.171], [7.51, 6.721, 7.903], [4.508, 1.939, 8.037], [8.569, 0.456, 6.514], [0.539, 8.457, 14.983], [1.652, 7.735, 13.987], [5.689, 4.797, 7.43], [1.953, 6.371, 10.358], [2.621, 10.382, 6.12], [6.006, 6.187, 8.202], [9.541, 4.578, 6.524], [8.461, 1.982, 7.03], [6.491, -0.055, 11.847], [5.603, 6.287, 9.758], [0.017, 8.173, 10.088], [9.264, 9.726, 7.304], [1.716, 2.17, 14.668], [4.979, 6.955, 11.109], [1.624, 3.633, 7.13], [1.149, 6.198, 14.315], [10.051, 2.28, 12.921], [5.227, 0.574, 5.868], [8.45, 7.323, 13.297], [0.638, 4.596, 6.265], [9.621, 3.664, 10.553], [5.017, 7.252, 7.481], [3.856, 5.876, 11.599], [8.022, 0.094, 12.381], [9.304, 4.631, 8.158], [4.519, 5.859, 5.332], [5.155, 7.275, 5.854], [0.322, 10.137, 7.349], [7.994, 7.658, 10.675], [8.655, 1.581, 12.538], [6.736, 7.377, 5.471], [4.625, 8.55, 11.058], [4.384, 8.617, 5.433], [4.37, 9.854, 7.979], [8.572, 8.071, 15.814], [7.902, 5.206, 11.751], [9.422, 4.712, 11.754], [8.979, 3.137, 6.008], [0.877, 2.25, 11.915], [10.008, 3.449, 9.043], [4.077, -0.045, 12.908], [10.295, 6.044, 11.644], [4.082, 1.924, 21.852], [2.116, 5.85, 18.987], [9.325, 0.513, 21.367], [4.084, 0.551, 23.326], [2.334, 3.042, 21.55], [1.836, 8.639, 18.306], [0.583, 1.927, 21.848], [7.732, 1.652, 19.601], [5.8, 0.161, 19.295], [2.39, 1.229, 17.898], [5.83, 0.513, 21.366], [4.08, 5.811, 23.297], [1.734, 2.948, 16.07], [9.104, 6.407, 17.63], [4.286, 9.455, 19.342], [2.337, 8.298, 21.538], [5.862, 5.597, 19.261], [7.632, 4.386, 19.519], [7.582, 3.372, 23.371], [0.479, 7.123, 19.637], [4.079, 3.369, 23.372], [0.585, 7.181, 21.818], [5.83, 4.52, 22.936], [9.33, 3.038, 21.556], [9.838, 8.844, 18.206], [4.088, 8.607, 23.356], [9.335, -0.743, 22.944], [10.286, 6.566, 15.961], [5.83, 3.039, 21.56], [0.584, 3.372, 23.365], [7.585, 7.178, 21.822], [4.02, 2.546, 17.867], [0.581, 5.811, 23.29], [5.828, 5.766, 21.344], [4.127, 1.53, 19.735], [9.335, 5.366, 19.284], [5.839, 8.296, 21.541], [2.334, 5.771, 21.34], [2.669, 3.95, 18.372], [4.594, 6.153, 15.85], [7.579, 0.553, 23.328], [0.586, 8.609, 23.356], [0.584, 0.552, 23.317], [9.466, 0.211, 19.271], [4.086, 7.179, 21.82], [7.579, 5.812, 23.299], [7.164, 2.958, 18.13], [1.334, 6.114, 17.137], [4.687, 3.86, 16.34], [10.082, 1.068, 17.472], [9.326, 5.768, 21.341], [7.589, 8.608, 23.362], [2.602, 0.845, 14.533], [6.331, 5.398, 17.262], [0.582, 9.603, 19.972], [2.334, 4.52, 22.929], [7.61, 9.703, 19.047], [7.579, 1.925, 21.853], [10.936, 1.733, 19.758], [7.86, 8.055, 17.878], [9.332, 4.519, 22.931], [4.037, 6.427, 19.473], [7.495, 6.951, 19.598], [5.837, -0.743, 22.945], [2.338, 0.515, 21.365], [0.856, 2.811, 18.126], [9.334, 8.296, 21.539], [2.338, -0.743, 22.942], [7.8, 3.204, 16.204], [2.513, -0.177, 19.353], [4.83, 8.27, 15.648], [9.461, 3.713, 17.717], [2.757, 5.053, 15.297], [0.581, 8.507, 18.976], [8.924, 3.902, 16.381], [5.807, 1.416, 17.694], [9.767, 3.868, 13.072], [1.8, 3.24, 12.228], [0.599, 4.479, 19.466], [2.669, 5.453, 11.1], [2.157, 4.204, 11.343], [0.217, -0.355, 16.125], [5.992, 8.358, 17.269], [4.496, -0.299, 15.278], [3.772, 0.152, 14.244], [5.35, 3.691, 18.911], [6.3, 8.229, 14.45], [0.164, 1.734, 14.329], [5.256, 5.107, 16.458], [1.371, 8.016, 12.401], [9.528, 4.788, 15.585]]}, "run_times": ["melt and quench of 2 cells with the learned potential PET-MAD, 64 runs (163 atoms): 2,008 to 6,392 s each on 4 vCPUs (AMD EPYC, Intel Xeon).", "r²SCAN relaxation, 120 runs (163 atoms): 135 to 1,587 s each on 16 vCPUs (AMD EPYC, Intel Xeon).", "HSE06 single point, 3 runs (163 atoms): 745 to 1,022 s each on 16 vCPUs (Intel Xeon)."]}